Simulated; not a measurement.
{"formula": "SrCoPuO6", "space_group": "P-31c", "property": "magnetic ground state among collinear orders", "method": {"name": "r²SCAN+U (U = 2.3 eV on Co and 1 eV on Pu)", "program": "dft", "known_error": "Our tests don't give its error for the magnetic order of a compound of Np or Pu, and it can choose the wrong order, or give one to a crystal that really has none."}, "notes": ["The moments are spins alone, and a site's is that within a sphere whose radius is about 0.4 of its atom's shortest bond.", "The values with spin–orbit coupling rest on a further run, with no atom moved and the spins started along c. All the others leave it out. A small change in an actinide's spin doesn't show that the coupling matters little.", "The moments on plutonium are the spins alone, without the orbital moment, which opposes the spin and is usually as large or larger. The real moments on plutonium, and their order, may be quite different, or they may vanish.", "With spin–orbit coupling a gap in r²SCAN+U is usually too narrow, so it needn't be nearer the real one than the gap without."], "caution": "Some of these results are doubtful; see the notes after them.", "values": {"magnetic_order": "ferromagnetic", "kind_of_order_is_decided_in_this_method": false, "net_moment_μB_per_formula_unit": 1.0, "magnetisation_T": 0.093, "site_moments_μB": {"Pu": 1.31, "O": -0.09}, "with_spin_orbit": {"sizes_of_spin_moments_μB": {"Pu": 1.17}, "net_spin_moment_μB_per_formula_unit": 0.96}, "without_it_on_the_same_k_points": {"sizes_of_spin_moments_μB": {"Pu": 1.31}, "net_spin_moment_μB_per_formula_unit": 1.0}, "list_of_orders": [{"order": "parallel spins", "energy_meV_per_magnetic_atom": 0}, {"order": "spins opposed in none of the Pu–Pu pairs at 5.11 Å and half at 6.26 Å", "energy_meV_per_magnetic_atom": 0.0}, {"order": "spins opposed in none of the Pu–Pu pairs at 5.11 Å and all at 6.26 Å", "energy_meV_per_magnetic_atom": 0.0}, {"order": "spins opposed in 2/3 of the Pu–Pu pairs at 5.11 Å and 1/3 at 6.26 Å", "energy_meV_per_magnetic_atom": 0.8}]}, "structure": {"cell": {"a": 5.114, "c": 11.033}, "sites": [["Sr", "2b", 0, 0, 0], ["Co", "2c", "1/3", "2/3", 0.25], ["Pu", "2d", "2/3", "1/3", 0.25], ["O", "12i", 0.0133, 0.3719, 0.1513]], "relaxed_in": "r²SCAN+U (U = 2.3 eV on Co and 1 eV on Pu)", "starting_structure": "a calculated one from the Alexandria database"}, "ground_state": {"method": "r²SCAN+U", "program": "dft", "energy_above_hull_meV_per_atom": 102}, "notes_on_the_results": {"notes": ["By their coarse meshes of k-points, the list's energies can be several meV off.", "The lowest orders that were compared lie within 1 meV per magnetic atom of each other, so in this method the crystal would order only below about 10 K, if at all, unless other pairs of spins couple more strongly.", "The magnetic order is undecided, since the lowest states are too close to rank with confidence. One of them has opposed spins and no net moment, and the values are for another.", "This is the lowest state found from 12 collinear starts. The list's distances and energies, per Pu, are from rougher runs with fewer k-points, on the structure relaxed from parallel spins. The list leaves out further states, from +0.8 up.", "The electrons with a U may settle in several states, and this is the lowest that a search found in this cell. A run that starts from free atoms' orbitals, with high parallel spins, ends instead in another insulating state with moments of 2.9 μB. That lies 88 meV per atom above the lowest state that a search of the orbitals finds, with both on a starting guess that a learned potential had relaxed and DFT hadn't."]}}